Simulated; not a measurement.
{"formula": "Ti2VMo", "space_group": "F-43m", "property": "a calculation that gave no result", "of": {"calculation": "the spins' linear response", "settings": {"transition": "Curie", "functional": "r2SCAN"}}, "method": {"name": "the spins' linear response, for the crystal as relaxed in r²SCAN", "program": "dft"}, "notes": ["The remaining notes are on the crystal's structure and ground state.", "r²SCAN can give a metal moments that are too large, or that the real one lacks, and can choose the wrong order."], "structure": {"cell": {"a": 6.318}, "sites": [["Ti", "4a", 0, 0, 0], ["Ti", "4c", 0.25, 0.25, 0.25], ["V", "4b", 0.5, 0.5, 0.5], ["Mo", "4d", 0.75, 0.75, 0.75]], "relaxed_in": "r²SCAN", "starting_structure": "a calculated one from the Open Quantum Materials Database"}, "ground_state": {"method": "r²SCAN", "program": "dft", "energy_above_hull_meV_per_atom": 62, "magnetic_order": "ferrimagnetic"}, "notes_on_the_results": {"notes": ["The calculation in r²SCAN gave no ordering temperature. The response couldn't be completed, as happens where a moment dies on the finer mesh or the state is unstable, so there are no values."]}, "run_times": {"this_calculation": ["r²SCAN single point (4 atoms, 6×6×6 k-mesh, spin-polarised, light settings): 3 s on 4 vCPUs (AMD EPYC).", "r²SCAN single point with exchange couplings, stopped by an error (4 atoms, 11×11×11 k-mesh, spin-polarised): 47 s on 16 vCPUs (Intel Xeon).", "Together these used 13 vCPU-minutes."]}}